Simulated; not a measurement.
{"material": "amorphous C₅₇H₄₃ at 2.481 g/cm³", "nominal_atomic_percent": {"C": 57.0, "H": 43.0}, "how_its_cells_were_made": "Learned potentials (NEPs) cooled 6 melts of about 144 atoms (starting temperature 4000 K) at 8.8 K/ps, at the stated density. Of several coolings of each, the amorphous one of lowest energy was annealed by the learned potential PET-MAD. The amorphous ones were 6 from NEP89. VASP, in r²SCAN+rVV10 without spin, then relaxed each glass's atoms at 0 K. Springs hindered gas molecules from forming while it was hot. The density is an input. So fast a quench leaves far more dangling bonds than a real film has, and the composition may really crystallise or unmix.", "cell": "Number 5 of 6. One cell's values scatter about the glass's.", "atoms_in_the_cell": {"C": 83, "H": 62}, "structure": {"method": "A learned potential's quench, last relaxed in r²SCAN+rVV10 by our DFT code.", "cubic_cell_side_angstrom": 8.917, "positions_angstrom": {"C": [[3.65, 3.35, 2.35], [0.25, 6.41, 3.81], [1.59, 6.35, 4.51], [7.98, 0.23, 5.83], [1.45, 0.91, 3.12], [6.05, 6.23, 1.32], [5.88, 4.76, 1.51], [3.74, 1.65, 7.13], [1.79, 6.96, 5.87], [2.27, 7.56, 2.42], [7.84, 3.13, 4.93], [8.13, 5.58, 4.64], [6.81, 4.46, 2.67], [6.5, 6.6, 6.49], [0.69, 3.68, 0.65], [0.93, 0.45, 7.66], [7.39, 1.22, 7.96], [2.04, 2.89, 5.33], [8.73, 5.75, 7.04], [8.0, 1.8, 0.29], [8.81, 4.22, 5.15], [8.29, 0.86, 1.41], [2.14, 5.01, 4.39], [2.08, 5.91, 0.44], [1.19, 1.72, 5.58], [1.29, 8.29, 5.6], [7.9, 6.37, 5.94], [2.5, 7.34, 3.84], [4.3, 2.48, 5.97], [7.14, 0.47, 2.38], [3.84, 1.95, 1.91], [5.59, 5.55, 5.95], [3.95, 3.52, 3.82], [4.29, 3.73, 0.04], [1.74, 0.49, 6.34], [5.77, 0.32, 1.68], [4.41, 4.31, 1.43], [3.82, 7.17, 4.44], [2.87, 3.55, 8.59], [1.04, 8.49, 2.49], [1.28, 6.32, 7.14], [6.18, 4.25, 6.38], [3.22, 0.43, 6.47], [2.6, 2.33, 7.97], [7.02, 1.4, 3.52], [1.24, 3.88, 4.52], [1.28, 8.41, 8.81], [3.39, 2.54, 4.79], [6.66, 3.2, 5.58], [8.36, 0.22, 7.31], [1.51, 6.95, 8.42], [0.55, 1.21, 4.3], [4.75, 8.18, 3.89], [4.73, 8.47, 2.57], [4.36, 5.87, 3.89], [0.38, 2.44, 8.88], [6.06, 0.47, 8.07], [5.72, 7.03, 0.1], [4.14, 5.75, 6.5], [4.76, 1.28, 8.17], [8.23, 2.1, 3.95], [3.42, 6.98, 5.94], [0.15, 8.75, 4.8], [5.7, 2.06, 5.52], [6.54, 6.33, 7.97], [3.58, 7.99, 1.77], [6.14, 8.47, 0.36], [5.15, 2.44, 0.06], [5.24, 1.8, 1.44], [6.84, 5.33, 3.88], [5.67, 5.61, 4.48], [1.3, 1.8, 8.16], [1.87, 4.42, 0.14], [0.33, 8.6, 1.15], [0.51, 5.81, 2.45], [3.7, 8.04, 6.94], [5.86, 1.57, 4.16], [3.42, 4.82, 4.13], [7.52, 8.07, 3.03], [8.88, 7.91, 3.56], [7.96, 5.99, 8.3], [1.86, 6.18, 1.9], [0.01, 4.32, 6.67]], "H": [[1.1, 3.44, 3.53], [5.52, 8.52, 4.55], [4.69, 6.96, 8.74], [1.56, 1.72, 2.41], [7.39, 7.3, 2.31], [4.38, 3.49, 6.32], [0.37, 2.09, 6.18], [3.91, 7.11, 1.25], [8.46, 6.73, 8.89], [2.59, 3.6, 2.23], [8.31, 7.32, 5.78], [7.38, 2.59, 0.71], [7.73, 1.24, 5.64], [5.86, 2.41, 2.07], [0.91, 3.38, 1.71], [3.19, 7.71, 7.85], [2.22, 8.3, 4.35], [3.36, 1.57, 4.33], [0.49, 4.75, 2.57], [8.18, 3.71, 7.15], [4.73, 8.06, 7.16], [8.65, 6.06, 1.76], [8.71, 4.26, 0.77], [3.65, 1.27, 2.71], [2.24, 3.41, 6.25], [2.43, 0.75, 3.51], [6.59, 3.47, 3.04], [7.93, 5.09, 8.89], [3.86, 5.24, 1.44], [7.08, 8.6, 5.64], [0.96, 3.97, 7.02], [6.11, 7.56, 6.18], [8.13, 8.16, 7.71], [7.79, 4.36, 2.24], [5.77, 3.84, 7.28], [8.63, 7.72, 1.11], [8.53, 2.68, 3.07], [4.14, 0.64, 8.8], [6.84, 7.8, 3.82], [3.16, 6.02, 0.26], [7.2, 8.29, 0.47], [5.72, 6.74, 2.21], [2.23, 8.82, 0.23], [5.03, 3.55, 3.93], [6.07, 5.36, 8.04], [7.3, 2.06, 7.28], [3.45, 8.71, 0.99], [1.88, 5.41, 7.2], [4.44, 6.0, 2.83], [6.38, 4.27, 0.68], [3.6, 0.44, 5.45], [6.1, 2.78, 8.61], [3.13, 1.69, 1.13], [4.98, 1.3, 3.66], [4.77, 4.43, 8.3], [8.88, 1.52, 2.02], [6.0, 1.25, 6.16], [7.12, 6.31, 1.35], [6.06, 8.77, 7.21], [4.2, 5.87, 7.56], [3.56, 4.86, 6.36], [2.54, 5.5, 2.38]]}}, "density": {"method": "It's an input.", "g_per_cm3": 2.48}, "pressure": {"method": "The static pressure at that density, in r²SCAN+rVV10 by our DFT code.", "known_error": "It was within 1.5 GPa of VASP's in 19 films. It depends on the quench, and isn't a prediction of a deposited film's stress.", "caution": "Some of these results are doubtful; see the notes after them.", "gpa": 27.6, "notes_on_the_results": {"caution": ["At this density the quenched network is strongly compressed, so the values below aren't those of a film that is free of stress."]}}, "thermal_conductivity": {"method": "Calculated by the harmonic theory of Allen and Feldman, in r²SCAN+rVV10 without spin, by our plane-wave PAW DFT code. That relaxed the cell's atoms again at its volume, to 0.003 eV/Å, and found its force constants by perturbation theory, at 500 eV and the k-point (¼, ¼, ¼). They were interpolated to 4×4×4 wavevectors. The long-ranged forces of the Born charges are left out in this cell, where the filled and empty levels at that k-point, which may be a defect's, lie within 0.5 eV, and the levels there are smeared by 0.05 eV. A mode's diffusivity sums its couplings to the others by the heat flux, and we gave that sum's delta function a Gaussian's standard deviation of 2.7 meV, which is four spacings of the lower half of the modes. The modes have Bose–Einstein statistics, and the structure is frozen at every temperature. Anharmonicity, the long free paths of sound waves, any electrons' heat and a film's interfaces are left out.", "known_error": "It failed its check, and can read far too low. For 17 films of silicon nitride, silicon and carbon at room temperature, it gave a median 0.7 of the measured value, and 0.4 to 1.0 for eight in ten. It told them apart no better than one constant does. Hydrogenated silicon came out at a third of the measured value, and a bulk diamond-like carbon at under a tenth. Three carbon films read 0.8 to 1.5 at room temperature, and 0.4 to 0.9 at 100 K.", "cautions": ["Some of these results are doubtful; see the notes after them."], "at_300_k_w_per_m_k": 1.66, "along_x_y_and_z_at_300_k_w_per_m_k": [1.76, 1.66, 1.54], "by_temperature_w_per_m_k": {"100 K": 0.424, "150 K": 0.774, "200 K": 1.11, "250 K": 1.4, "300 K": 1.66, "400 K": 2.05, "500 K": 2.33, "600 K": 2.52}, "notes_on_the_results": {"cautions": ["In this cell, halving or doubling the Gaussian changes the value at 300 K by 13%.", "In this cell, halving or doubling the Gaussian changes the value at 100 K by 35%."]}}, "run_times": ["r²SCAN+rVV10 relaxation, perturbation theory and Allen–Feldman sums in our DFT code (145 atoms): 446 s on 16 vCPUs (AMD EPYC)."]}